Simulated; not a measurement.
{"formula": "Cs3BP2", "space_group": "C2/c", "property": "large polarons", "method": {"name": "r²SCAN+rVV10, by Fröhlich's model and Feynman's solution of it, from the band masses, the Born charges and the vibrations at Γ, with the response to a field in r²SCAN", "program": "dft", "known_error": "In our tests on six simple semiconductors and halides, the electrons' coupling lay within 20% of the value that follows from measurements in five (listed by Devreese, arXiv:cond-mat/0004497) and was half of it in CuCl (whose measured phonon we took from memory), and holes, edges of d or f bands and compounds of Pb, Bi or Po weren't tested."}, "notes": ["Masses are in electron masses, at the polar phonons' energy from each band edge, and α is the Fröhlich coupling. The model leaves out short-range forces, which can trap a carrier whatever its α.", "Here k is in the reciprocal vectors of the cell that is given.", "The remaining notes are on the crystal's structure and ground state.", "The gap in r²SCAN+rVV10 is typically 20 to 30% too narrow, by our tests."], "structure": {"cell": {"a": 9.76, "b": 9.581, "c": 9.824, "beta": 109.77}, "sites": [["Cs", "4e", 0, 0.1593, 0.25], ["Cs", "8f", 0.2032, 0.4495, 0.9823], ["B", "4e", 0, 0.788, 0.25], ["P", "8f", 0.1188, 0.2142, 0.6481]], "relaxed_in": "r²SCAN+rVV10", "starting_structure": "a measured one from the Crystallography Open Database"}, "values": {"electron_frohlich_coupling": null, "electron_polaron_binding_meV": null, "electron_polaron_mass_m_e": null, "hole_frohlich_coupling": null, "hole_polaron_binding_meV": null, "hole_polaron_mass_m_e": null, "mean_longitudinal_polar_phonon_meV": 20}, "ground_state": {"method": "r²SCAN+rVV10", "program": "dft", "energy_above_hull_meV_per_atom": 0, "magnetic_order": "none"}, "notes_on_the_results": {"notes": ["ε∞ is 4.29 and ε₀ is 8.52, and 1/ε∞ − 1/ε₀, as a mean over directions, is 0.117. The longitudinal polar modes that screen most lie between 12 and 20 meV.", "Electrons, at a point near k = (0.65, 0, −0.37): the conductivity mass is 0.65, and α uses ⟨√m⟩² = 0.69. Summed over the polar modes, α is 2.66, and with a mean phonon of 20 meV the length √(ħ/2mω) is 16.8 Å. The polaron is bound by 54.2 meV, and its mass is 1.2. By direction and band, the masses run from about 0.43 to 1.3 or more, so one mass stands for them only roughly. None of these numbers for the electrons counts as a value, since in r²SCAN+rVV10 another valley at Γ, or a flat stretch of the band, lies within 0.05 eV of their edge, and the model leaves that out.", "Holes, at a point near k = (0.49, 0.05, −0.57): the conductivity mass is 1.8, and α uses ⟨√m⟩² = 1.9. Summed over the polar modes, α is 4.41, and with a mean phonon of 20 meV the length √(ħ/2mω) is 10.1 Å. The polaron is bound by 92.6 meV, and its mass is 6.1. None of these numbers for the holes counts as a value, since in r²SCAN+rVV10 another valley at a point near k = (0, 0.54, 0), or a flat stretch of the band, lies within 0.05 eV of their edge, and the model leaves that out."]}, "run_times": {"this_property": ["r²SCAN+rVV10 finite-difference Γ-point phonons with their ground state (12 atoms, 36 k-points): 67 s on 16 vCPUs (AMD EPYC).", "r²SCAN DFPT permittivity and Born charges with their ground state (12 atoms, 36 k-points, further k-points of its own for the field's response): 24 s on 16 vCPUs (AMD EPYC).", "r²SCAN+rVV10 single point with band energies, 2 runs (12 atoms, 24 k-points): 15 s (bands at 197 k-points) and 26 s (bands at 393 k-points) on 16 vCPUs (AMD EPYC).", "r²SCAN+rVV10 single point with band energies, 6 runs (12 atoms, 24 k-points): from 6 s (bands at 1 k-point) to 11 s (bands at 5 k-points) on 4 vCPUs (AMD EPYC), summing to 52 s.", "Together these used 39 vCPU-minutes."]}}